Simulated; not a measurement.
{"film": "amorphous In–Ga oxide (In:Ga = 1:2)", "defect": "an oxygen vacancy", "method": "Plane-wave PAW DFT in VASP 6.6.1, with the potentials In_d, Ga_d_GW, Zn, O and H, at 450 eV, in a periodic amorphous cell of about 72 metal atoms, made self-consistent at the one k-point (¼, ¼, ¼). Each run begins with a rough one in PBEsol, which in a charged cell gives a BRMIX warning, as it starts from neutral atoms. Every run is a single point at a structure that r²SCAN relaxed in our DFT code, in a cell that a learned potential had quenched. A defect's structure is a minimum from a search about one site. It needn't be the lowest there, nor its charge the stable one. The cell has one defect for about 100 O, and a uniform background cancels any charge. Its O are matched to the perfect film's by the least movement, which also names any vacant site, and a distance from the defect is from the nearest of that site and its H. r²SCAN and LAK are meta-GGAs, and HSE06 is a screened hybrid. A shift is a core electron's binding energy, as XPS sees it, less its element's mean in the perfect cell. An initial-state shift has no hole, and is that of the depth of r²SCAN's 1s level, for the metals too. A shift with the hole comes from the cost in total energy of taking an electron from one atom's O 1s, In 3d, Ga 2p or Zn 2p shell and out of the cell, while the valence electrons relax, without spin, and the atoms and the other core electrons are held. That cost less the 1s level's depth is set against its mean over eight O, or two atoms of that metal, drawn at random from the perfect cell, and the difference is added to the initial-state shift. A defect's cell is aligned with the perfect one on the levels of the half of the atoms that lie furthest from the defect. The atoms described are any hydroxyl's O, the nearest metal to any H on metal and, where electrons are trapped, the nearby metal or pair of metals whose spheres gain most s electrons in r²SCAN. Beside an H, those must also match the metals that hold the electrons in our DFT code. If that leaves no O or no metal, the most changed one is added, which is that within 4 Å whose 1s level the defect moves most, up or down. In, Ga and Zn count as bonded to O within 2.65, 2.35 and 2.5 Å, and to H within 2.45, 2.2 and 2.25, and H to O within 1.3.", "film's_making": "The film is modelled by 8 cubic, periodic and stoichiometric cells of 180 atoms, with no surface and no hydrogen of their own. A learned potential cooled each from a melt, at 10 K/ps from 1,900 to 700 K, at no pressure. r²SCAN relaxed the cells to zero pressure, though a cube keeps a shear stress of about 1 GPa, and aged them: it put a vacancy (neutral, and +2) or a proton at each O, or a hydride beside each metal atom, relaxed, undid that and relaxed again, and kept any form that was over 0.04 eV lower with no O–O or metal–metal bond. A wider search can still find lower ones. A sputtered or ALD film isn't made so, and its structure may differ.", "known_errors": "An initial-state shift can have the wrong sign beside a defect: in our first 450 or so defects, r²SCAN's hole added 0.4 to 1.0 eV at a hydroxyl, and took 0.3 to 1.0 eV from a metal with trapped electrons, 0.2 ± 0.1 from a hydride's metal and 0.1 ± 0.2 from an O beside a vacancy. Beside a charged defect that was alone, with no free carriers, the shifts would be roughly 0.2 eV higher for each positive charge and lower for each negative one, which can be 100% of them, and that isn't added. The few drawn atoms leave the zero of the shifts with a hole unsure by about 0.04 eV, or 8% of a shift of 0.5 eV. In five defects' cells, a cutoff of 600 eV or four k-points moved r²SCAN's shifts by at most 0.01 eV, or 2% of their mean size. Between gases, such shifts were within about 5% of those of PySCF with all electrons, though each metal had only two or three gases. No larger cell was tried, and no second code has repeated a film.", "lab_check": "Against hydroxyls' measured O 1s shifts in eight crystalline hydroxides and oxyhydroxides, r²SCAN's were 14% (0.16 eV) off on average, mostly too small, which passes our bar of 25%. LAK's and HSE06's were 12% off. In amorphous InGaZnO₄, ZnGa₂O₄ and ZnAl₂O₄, seven separations of O 1s from a metal's line, less the same in that metal's own oxide, were 92% (0.23 eV) off in r²SCAN, which misses that bar, though the sources themselves scatter by 0.1 to 0.3 eV. The shifts of metal–metal bonds in GaSe and InSe had the right sign and were 33% too small, but are too few for a test. No shift at a vacancy or a hydride was checked.", "series": "XPS shifts: oxygen vacancies in amorphous In–Ga oxide (In:Ga = 1:2)", "cell": {"name": "cell 7, site 124", "atoms_with_no_defect": "In24 Ga48 O108", "side_Å": 13.11, "film's_density_g/cm³": 5.82}, "charge": "0", "metals_about_the_vacant_site_in_the_perfect_film": "In2Ga2", "atoms_within_4_Å_of_the_defect_or_described_below,_by_their_numbers_in_this_cell,_xyz_in_Å": "the vacant site: 0.00 0.00 0.00; O 102: -0.54 -0.19 -1.26; In 14: 0.36 -0.35 1.72; Ga 36: 1.31 1.01 -1.25; Ga 58: 0.30 -1.85 -0.96; In 11: -2.49 0.39 -0.54; O 128: 0.69 2.59 -0.34; O 121: -1.94 1.76 1.02; O 152: 1.83 -0.74 -2.02; O 91: 2.90 0.86 -0.24; O 82: 1.70 -2.59 0.00; O 110: -1.26 -2.86 -0.18; Ga 34: -0.70 3.13 0.73; O 112: -2.07 1.86 -1.96; In 19: -0.85 0.65 -3.28; O 171: -1.17 -0.69 3.22; O 104: 0.92 1.70 -2.93; O 88: 1.00 0.84 3.36; O 149: -3.45 -0.79 0.86; In 7: 3.50 -1.22 -0.72; Ga 59: -2.94 -2.52 0.58; O 111: 0.43 -3.22 -2.25", "atoms": [{"line": "O 1s of atom 102", "is": "the most changed O within 4 Å", "neighbours_(and_how_many_O_each_metal_has)": "Ga at 1.88 Å (5 O), In at 2.16 Å (5 O), In at 2.20 Å (5 O), Ga at 2.20 Å (5 O)", "from_the_defect_Å": 1.39, "in_the_perfect_film": "Ga at 1.91 Å (6 O), In at 2.09 Å (5 O), In at 2.23 Å (6 O)", "moved_from_there_Å": 1.37, "initial-state_shift_in_r²SCAN_eV": 0.69, "of_which_the_change_from_the_perfect_film_eV": 1.26, "shift_with_the_hole_eV": {"r²SCAN": 0.2, "LAK": 0.18, "HSE06": 0.21}}, {"line": "In 3d of atom 14", "is": "a metal with a share of the trapped electrons", "neighbours": "O at 2.13 and 2.17 Å; nearest metal Ga at 2.98 Å", "from_the_defect_Å": 1.79, "in_the_perfect_film": "O at 2.07, 2.10, 2.14, 2.16 and 2.40 Å; nearest metal Ga at 2.95 Å", "moved_from_there_Å": 0.55, "s_electrons_gained_in_r²SCAN": 0.36, "initial-state_shift_in_r²SCAN_eV": 0.21, "of_which_the_change_from_the_perfect_film_eV": -0.24, "shift_with_the_hole_eV": {"r²SCAN": -0.32, "LAK": -0.31, "HSE06": -0.34}}], "other_atoms_within_4_Å": {"columns": "the atom (and its neighbours), its distance from the defect in Å, its initial-state shift in r²SCAN, and the change in that from the perfect film, in eV", "rows": ["Ga 36 (5 O) 2.08 0.47 0.45", "Ga 58 (5 O, was 6 O) 2.10 0.22 0.50", "In 11 (5 O, was 6 O) 2.58 0.18 0.36", "O 128 (Ga3) 2.71 0.47 0.28", "O 121 (In2Ga) 2.81 0.28 0.42", "O 152 (InGa3) 2.82 0.12 0.01", "O 91 (InGa2) 3.04 0.15 -0.09", "O 82 (In3Ga) 3.10 -0.26 -0.18", "O 110 (Ga3) 3.13 0.48 0.28", "Ga 34 (4 O) 3.29 0.00 0.21", "O 112 (In2Ga) 3.40 0.02 0.23", "In 19 (5 O) 3.45 0.51 0.50", "O 171 (InGa2) 3.49 -0.29 -0.20", "O 104 (In2Ga) 3.51 -0.08 0.06", "O 88 (InGa2) 3.60 -0.26 -0.28", "O 149 (InGa2) 3.64 -0.04 0.20", "In 7 (6 O) 3.78 -0.52 -0.10", "Ga 59 (4 O) 3.92 0.09 0.09", "O 111 (In2Ga2) 3.95 -0.12 0.06"]}, "initial-state_shifts_in_r²SCAN_of_the_cell's_107_O": {"mean_change_from_the_perfect_film_of_the_13_within_4_Å_eV": 0.16, "greatest_eV": {"here": 1.02, "at_the_same_sites_in_the_perfect_film": 1.1}, "number_over_+0.8_eV": {"here": 3, "at_the_same_sites_in_the_perfect_film": 2}}, "mean_seconds_for_one_hole_on_16_vCPUs,_with_the_last_two_starting_from_r²SCAN's_orbitals": {"the start in PBEsol": 309, "r²SCAN": 406, "LAK": 515, "HSE06": 3162}, "run_times": ["r²SCAN ground state, with core levels and field gradients, in VASP, 2 runs (179 to 180 atoms): 566 to 721 s each on 16 vCPUs (AMD EPYC, Intel Xeon).", "single points with a core hole in r²SCAN, then LAK, then HSE06, in VASP, 2 runs (179 atoms): 4,378 to 4,409 s each on 16 vCPUs (AMD EPYC, Intel Xeon).", "LAK ground state, with core levels and field gradients, in VASP (179 atoms): 756 s on 16 vCPUs (Intel Xeon).", "HSE06 ground state, with core levels and field gradients, in VASP (179 atoms): 3,880 s on 16 vCPUs (AMD EPYC)."]}